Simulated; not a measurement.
{"material": "amorphous Ga₁O₀.₉₁N₀.₃₉ on GaN", "family": "amorphous insulators on GaN and silicon carbide", "design": {"channel": "GaN", "host": "Ga", "guest": null, "share": 0.2, "nitrogen": 0.3}, "what": "one periodic stack of amorphous Ga₁O₀.₉₁N₀.₃₉ and GaN(0001), with two interfaces", "formula": "Ga180H18N146O60", "method": "Quenched from the melt with the learned potential PET-MAD, and partly relaxed in r²SCAN with the channel's inner planes held. The barriers use this stack's line-up, HSE06 edges for the channel, and dielectric-dependent PBE0 edges for the vibrating glass. The channel is two mirrored halves, whose backs are capped with hydrogen and face each other across a gap.", "check_against_measurements": {"summary": "Barriers for holes were compared with 18 photoemission values from three groups, mostly of simple oxides on GaN. A change of insulator within one group's values was 0.63 eV off, against 1.03 eV for predicting no change, but among the metal oxides alone it was hardly better than predicting no change. Barriers for electrons failed the same check (1.6 eV off, no better than no change), and oxynitrides, the interface's own dipole and the other properties are unchecked.", "properties": {"barrier for holes": {"bar": "missed, with an error in a change of 0.63 eV, where 0.5 was allowed and predicting no change gives 1.03", "least_change_taken_as_resolved": "0.65 eV"}}, "failed": {"barrier for electrons": "an error in a change of 1.63 eV, against a bar of 0.50 and 1.60 for predicting no change"}}, "known_limit": "Against 12 measured cases on GaN and SiC, ten of this method's conduction edges were within about 0.8 eV, as often high as low. MgO's was about 3 eV too low, and that of an oxide of Al and Ti 1.5 eV too high. So a change in the barrier for electrons between insulators was no better than predicting none.", "caveats": ["By our own rule, a cell is partly crystallised if its cations' strongest Bragg peak is over half a perfect crystal's. Glassy ones have 0.15 to 0.4 of it, and some lie between.", "The hybrid's gaps of these glasses can miss those of real films by about 2 eV either way. Silica's is 9.9 eV against a measured 8.9 (Afanas'ev and Stesmans, 2000), and MgO's barriers on GaN are 2.3 eV for holes and 0.1 for electrons, against a measured 1.2 and 2.8 (Supardan and colleagues, 2019)."], "against_photoemission": "This very pair wasn't compared. In the check's Ga₂O₃ on GaN, the insulator's conduction edge over the channel's valence edge is 0.38 eV below one group's measured value, and the barrier for holes is within 0.1 eV of one group's measured value. Nitrogen moves the valence edge, and this design may miss by another amount.", "quench_ps": 13.8, "partly_crystallised": false, "strongest_bragg_peak_of_the_cations": 0.369, "barriers_ev": {"electrons": 0.07, "holes": 0.108}, "r2scan_gap_at_one_k_point_ev": 1.394, "largest_force_left_ev_angstrom": 0.025, "structure_from_learned_potential": {"lattice_angstrom": [[9.567, 5.524, 0.0], [-9.567, 5.524, 0.0], [0.0, 0.0, 48.867]], "sites_fractional": [["Ga", 0.9976, 0.4959, 0.5729], ["Ga", 0.1645, 0.8318, 0.5743], ["Ga", 0.9981, 0.9991, 0.574], ["Ga", 0.1642, 0.3318, 0.573], ["Ga", 0.3329, 0.6657, 0.5724], ["Ga", 0.3301, 0.1633, 0.5741], ["Ga", 0.4952, 0.4966, 0.5756], ["Ga", 0.6643, 0.8293, 0.5743], ["Ga", 0.4974, 0.9988, 0.5741], ["Ga", 0.665, 0.3341, 0.5759], ["Ga", 0.8326, 0.6641, 0.5736], ["Ga", 0.8303, 0.1646, 0.5742], ["N", 0.1636, 0.6645, 0.5609], ["N", 0.3304, 0.997, 0.5608], ["N", 0.1649, 0.1649, 0.5606], ["N", 0.3308, 0.4984, 0.5608], ["N", 0.4999, 0.833, 0.5606], ["N", 0.4983, 0.331, 0.5615], ["N", 0.6649, 0.6632, 0.5614], ["N", 0.8303, 0.9977, 0.5611], ["N", 0.6645, 0.1675, 0.5616], ["N", 0.8312, 0.4968, 0.5613], ["N", 0.9983, 0.8319, 0.561], ["N", 0.9965, 0.3303, 0.5605], ["Ga", 0.1663, 0.6667, 0.5208], ["Ga", 0.3331, 0.9998, 0.521], ["Ga", 0.1666, 0.1662, 0.5209], ["Ga", 0.3335, 0.4996, 0.5209], ["Ga", 0.5006, 0.8339, 0.5208], ["Ga", 0.5001, 0.3332, 0.5216], ["Ga", 0.6662, 0.6661, 0.5213], ["Ga", 0.833, 0.9997, 0.5212], ["Ga", 0.6665, 0.1672, 0.5214], ["Ga", 0.8324, 0.4991, 0.5211], ["Ga", 1.0, 0.8334, 0.521], ["Ga", 0.9994, 0.3326, 0.5207], ["N", 0.0, 0.5, 0.5079], ["N", 0.1667, 0.8333, 0.5079], ["N", 0.0, 0.0, 0.5079], ["N", 0.1667, 0.3333, 0.5079], ["N", 0.3333, 0.6667, 0.5079], ["N", 0.3333, 0.1667, 0.5079], ["N", 0.5, 0.5, 0.5079], ["N", 0.6667, 0.8333, 0.5079], ["N", 0.5, 0.0, 0.5079], ["N", 0.6667, 0.3333, 0.5079], ["N", 0.8333, 0.6667, 0.5079], ["N", 0.8333, 0.1667, 0.5079], ["Ga", 0.0, 0.5, 0.4679], ["Ga", 0.1667, 0.8333, 0.4679], ["Ga", 0.0, 0.0, 0.4679], ["Ga", 0.1667, 0.3333, 0.4679], ["Ga", 0.3333, 0.6667, 0.4679], ["Ga", 0.3333, 0.1667, 0.4679], ["Ga", 0.5, 0.5, 0.4679], ["Ga", 0.6667, 0.8333, 0.4679], ["Ga", 0.5, 0.0, 0.4679], ["Ga", 0.6667, 0.3333, 0.4679], ["Ga", 0.8333, 0.6667, 0.4679], ["Ga", 0.8333, 0.1667, 0.4679], ["N", 0.1667, 0.6667, 0.4548], ["N", 0.3333, 1.0, 0.4548], ["N", 0.1667, 0.1667, 0.4548], ["N", 0.3333, 0.5, 0.4548], ["N", 0.5, 0.8333, 0.4548], ["N", 0.5, 0.3333, 0.4548], ["N", 0.6667, 0.6667, 0.4548], ["N", 0.8333, 1.0, 0.4548], ["N", 0.6667, 0.1667, 0.4548], ["N", 0.8333, 0.5, 0.4548], ["N", 0.0, 0.8333, 0.4548], ["N", 1.0, 0.3333, 0.4548], ["Ga", 0.1667, 0.6667, 0.4147], ["Ga", 0.3333, 1.0, 0.4147], ["Ga", 0.1667, 0.1667, 0.4147], ["Ga", 0.3333, 0.5, 0.4147], ["Ga", 0.5, 0.8333, 0.4147], ["Ga", 0.5, 0.3333, 0.4147], ["Ga", 0.6667, 0.6667, 0.4147], ["Ga", 0.8333, 1.0, 0.4147], ["Ga", 0.6667, 0.1667, 0.4147], ["Ga", 0.8333, 0.5, 0.4147], ["Ga", 0.0, 0.8333, 0.4147], ["Ga", 1.0, 0.3333, 0.4147], ["N", 0.0, 0.5, 0.4016], ["N", 0.1667, 0.8333, 0.4016], ["N", 0.0, 0.0, 0.4016], ["N", 0.1667, 0.3333, 0.4016], ["N", 0.3333, 0.6667, 0.4016], ["N", 0.3333, 0.1667, 0.4016], ["N", 0.5, 0.5, 0.4016], ["N", 0.6667, 0.8333, 0.4016], ["N", 0.5, 0.0, 0.4016], ["N", 0.6667, 0.3333, 0.4016], ["N", 0.8333, 0.6667, 0.4016], ["N", 0.8333, 0.1667, 0.4016], ["Ga", 0.0, 0.5, 0.3616], ["Ga", 0.1667, 0.8333, 0.3616], ["Ga", 0.0, 0.0, 0.3616], ["Ga", 0.1667, 0.3333, 0.3616], ["Ga", 0.3333, 0.6667, 0.3616], ["Ga", 0.3333, 0.1667, 0.3616], ["Ga", 0.5, 0.5, 0.3616], ["Ga", 0.6667, 0.8333, 0.3616], ["Ga", 0.5, 0.0, 0.3616], ["Ga", 0.6667, 0.3333, 0.3616], ["Ga", 0.8333, 0.6667, 0.3616], ["Ga", 0.8333, 0.1667, 0.3616], ["N", 0.1667, 0.6667, 0.3485], ["N", 0.3333, 1.0, 0.3485], ["N", 0.1667, 0.1667, 0.3485], ["N", 0.3333, 0.5, 0.3485], ["N", 0.5, 0.8333, 0.3485], ["N", 0.5, 0.3333, 0.3485], ["N", 0.6667, 0.6667, 0.3485], ["N", 0.8333, 1.0, 0.3485], ["N", 0.6667, 0.1667, 0.3485], ["N", 0.8333, 0.5, 0.3485], ["N", 0.0, 0.8333, 0.3485], ["N", 1.0, 0.3333, 0.3485], ["H", 0.3333, 1.0, 0.3276], ["H", 0.1667, 0.1667, 0.3276], ["H", 0.3333, 0.5, 0.3276], ["H", 0.5, 0.8333, 0.3276], ["H", 0.6667, 0.6667, 0.3276], ["H", 0.6667, 0.1667, 0.3276], ["H", 0.8333, 0.5, 0.3276], ["H", 0.0, 0.8333, 0.3276], ["H", 1.0, 0.3333, 0.3276], ["Ga", 0.0047, 0.5001, 0.0024], ["Ga", 0.1676, 0.8307, 0.9985], ["Ga", 0.0003, 0.9982, 0.0006], ["Ga", 0.1682, 0.3336, 0.0017], ["Ga", 0.3374, 0.6667, 0.0008], ["Ga", 0.3346, 0.168, 0.9995], ["Ga", 0.5019, 0.4955, 0.9996], ["Ga", 0.6685, 0.8302, 0.001], ["Ga", 0.5052, 0.0016, 0.0012], ["Ga", 0.6719, 0.3363, 0.9984], ["Ga", 0.8365, 0.6657, 0.0022], ["Ga", 0.8375, 0.1667, 0.0009], ["N", 0.1716, 0.6685, 0.0135], ["N", 0.335, 0.9993, 0.0118], ["N", 0.1659, 0.1649, 0.013], ["N", 0.3368, 0.4991, 0.0132], ["N", 0.5032, 0.8335, 0.0137], ["N", 0.5029, 0.332, 0.013], ["N", 0.6673, 0.6632, 0.0134], ["N", 0.834, 0.998, 0.0137], ["N", 0.671, 0.1685, 0.0126], ["N", 0.8379, 0.5005, 0.014], ["N", 0.0051, 0.8347, 0.0131], ["N", 0.0004, 0.3318, 0.0144], ["Ga", 0.1676, 0.6676, 0.0533], ["Ga", 0.3332, 0.9999, 0.0526], ["Ga", 0.1668, 0.1663, 0.0531], ["Ga", 0.3343, 0.5001, 0.0532], ["Ga", 0.5004, 0.8333, 0.0535], ["Ga", 0.5007, 0.3333, 0.0528], ["Ga", 0.6662, 0.6658, 0.0534], ["Ga", 0.8335, 0.9997, 0.0534], ["Ga", 0.6674, 0.1677, 0.0529], ["Ga", 0.8333, 0.4994, 0.0535], ["Ga", 0.0014, 0.8339, 0.0532], ["Ga", 0.9997, 0.3329, 0.0539], ["N", 0.0, 0.5, 0.0662], ["N", 0.1667, 0.8333, 0.0662], ["N", 0.0, 0.0, 0.0662], ["N", 0.1667, 0.3333, 0.0662], ["N", 0.3333, 0.6667, 0.0662], ["N", 0.3333, 0.1667, 0.0662], ["N", 0.5, 0.5, 0.0662], ["N", 0.6667, 0.8333, 0.0662], ["N", 0.5, 0.0, 0.0662], ["N", 0.6667, 0.3333, 0.0662], ["N", 0.8333, 0.6667, 0.0662], ["N", 0.8333, 0.1667, 0.0662], ["Ga", 0.0, 0.5, 0.1063], ["Ga", 0.1667, 0.8333, 0.1063], ["Ga", 0.0, 0.0, 0.1063], ["Ga", 0.1667, 0.3333, 0.1063], ["Ga", 0.3333, 0.6667, 0.1063], ["Ga", 0.3333, 0.1667, 0.1063], ["Ga", 0.5, 0.5, 0.1063], ["Ga", 0.6667, 0.8333, 0.1063], ["Ga", 0.5, 0.0, 0.1063], ["Ga", 0.6667, 0.3333, 0.1063], ["Ga", 0.8333, 0.6667, 0.1063], ["Ga", 0.8333, 0.1667, 0.1063], ["N", 0.1667, 0.6667, 0.1194], ["N", 0.3333, 1.0, 0.1194], ["N", 0.1667, 0.1667, 0.1194], ["N", 0.3333, 0.5, 0.1194], ["N", 0.5, 0.8333, 0.1194], ["N", 0.5, 0.3333, 0.1194], ["N", 0.6667, 0.6667, 0.1194], ["N", 0.8333, 1.0, 0.1194], ["N", 0.6667, 0.1667, 0.1194], ["N", 0.8333, 0.5, 0.1194], ["N", 0.0, 0.8333, 0.1194], ["N", 1.0, 0.3333, 0.1194], ["Ga", 0.1667, 0.6667, 0.1594], ["Ga", 0.3333, 1.0, 0.1594], ["Ga", 0.1667, 0.1667, 0.1594], ["Ga", 0.3333, 0.5, 0.1594], ["Ga", 0.5, 0.8333, 0.1594], ["Ga", 0.5, 0.3333, 0.1594], ["Ga", 0.6667, 0.6667, 0.1594], ["Ga", 0.8333, 1.0, 0.1594], ["Ga", 0.6667, 0.1667, 0.1594], ["Ga", 0.8333, 0.5, 0.1594], ["Ga", 0.0, 0.8333, 0.1594], ["Ga", 1.0, 0.3333, 0.1594], ["N", 0.0, 0.5, 0.1725], ["N", 0.1667, 0.8333, 0.1725], ["N", 0.0, 0.0, 0.1725], ["N", 0.1667, 0.3333, 0.1725], ["N", 0.3333, 0.6667, 0.1725], ["N", 0.3333, 0.1667, 0.1725], ["N", 0.5, 0.5, 0.1725], ["N", 0.6667, 0.8333, 0.1725], ["N", 0.5, 0.0, 0.1725], ["N", 0.6667, 0.3333, 0.1725], ["N", 0.8333, 0.6667, 0.1725], ["N", 0.8333, 0.1667, 0.1725], ["Ga", 0.0, 0.5, 0.2126], ["Ga", 0.1667, 0.8333, 0.2126], ["Ga", 0.0, 0.0, 0.2126], ["Ga", 0.1667, 0.3333, 0.2126], ["Ga", 0.3333, 0.6667, 0.2126], ["Ga", 0.3333, 0.1667, 0.2126], ["Ga", 0.5, 0.5, 0.2126], ["Ga", 0.6667, 0.8333, 0.2126], ["Ga", 0.5, 0.0, 0.2126], ["Ga", 0.6667, 0.3333, 0.2126], ["Ga", 0.8333, 0.6667, 0.2126], ["Ga", 0.8333, 0.1667, 0.2126], ["N", 0.1667, 0.6667, 0.2257], ["N", 0.3333, 1.0, 0.2257], ["N", 0.1667, 0.1667, 0.2257], ["N", 0.3333, 0.5, 0.2257], ["N", 0.5, 0.8333, 0.2257], ["N", 0.5, 0.3333, 0.2257], ["N", 0.6667, 0.6667, 0.2257], ["N", 0.8333, 1.0, 0.2257], ["N", 0.6667, 0.1667, 0.2257], ["N", 0.8333, 0.5, 0.2257], ["N", 0.0, 0.8333, 0.2257], ["N", 1.0, 0.3333, 0.2257], ["H", 0.3333, 1.0, 0.2466], ["H", 0.1667, 0.1667, 0.2466], ["H", 0.3333, 0.5, 0.2466], ["H", 0.5, 0.8333, 0.2466], ["H", 0.6667, 0.6667, 0.2466], ["H", 0.6667, 0.1667, 0.2466], ["H", 0.8333, 0.5, 0.2466], ["H", 0.0, 0.8333, 0.2466], ["H", 1.0, 0.3333, 0.2466], ["O", 0.612, 0.4515, 0.9073], ["O", 0.9021, 0.4195, 0.7134], ["O", 0.789, 0.6039, 0.8591], ["O", 0.3317, 0.9869, 0.6655], ["O", 0.1976, 0.5515, 0.7065], ["N", 0.6566, 0.83, 0.6141], ["Ga", 0.8378, 0.6987, 0.6788], ["Ga", 0.924, 0.4683, 0.7502], ["Ga", 0.2522, 0.1267, 0.9292], ["O", 0.0517, 0.0482, 0.8397], ["O", 0.1414, 0.7972, 0.8666], ["O", 0.2395, 0.3274, 0.8654], ["N", 0.1625, 0.8278, 0.6145], ["Ga", 0.8599, 0.0133, 0.8428], ["N", 0.3117, 0.8267, 0.9102], ["Ga", 0.7842, 0.598, 0.8957], ["O", 0.3326, 0.6855, 0.6106], ["Ga", 0.8361, 0.8205, 0.9483], ["O", 0.8582, 0.6803, 0.964], ["Ga", 0.68, 0.9922, 0.9487], ["O", 0.1299, 0.6318, 0.8101], ["N", 0.9415, 0.5983, 0.9149], ["Ga", 0.8208, 0.9262, 0.7232], ["O", 0.9863, 0.843, 0.6642], ["O", 0.3399, 0.2035, 0.9631], ["Ga", 0.9938, 0.1579, 0.6804], ["N", 0.9453, 0.6382, 0.7612], ["O", 0.0134, 0.5104, 0.9641], ["Ga", 0.6798, 0.8238, 0.894], ["O", 0.8523, 0.1583, 0.8583], ["Ga", 0.695, 0.8847, 0.7849], ["O", 0.1637, 0.955, 0.9108], ["N", 0.4868, 0.4875, 0.6138], ["O", 0.916, 0.3243, 0.8112], ["Ga", 0.2642, 0.5264, 0.7397], ["N", 0.6398, 0.0251, 0.7743], ["Ga", 0.664, 0.1648, 0.6272], ["O", 0.2534, 0.3591, 0.7501], ["Ga", 0.0958, 0.4534, 0.7985], ["O", 0.5192, 0.9876, 0.9622], ["Ga", 0.1606, 0.164, 0.6273], ["N", 0.7665, 0.2964, 0.7575], ["Ga", 0.6922, 0.1261, 0.7394], ["Ga", 0.1182, 0.7456, 0.7796], ["Ga", 0.3336, 0.6805, 0.8954], ["O", 0.0247, 0.8426, 0.7956], ["Ga", 0.7392, 0.217, 0.7916], ["O", 0.1391, 0.3111, 0.6108], ["O", 0.2402, 0.4192, 0.8056], ["Ga", 0.7823, 0.1654, 0.8926], ["Ga", 0.3367, 0.6332, 0.6796], ["Ga", 0.3259, 0.9955, 0.6283], ["N", 0.4952, 0.0023, 0.6137], ["Ga", 0.5569, 0.5983, 0.712], ["N", 0.9938, 0.9958, 0.6137], ["N", 0.828, 0.1641, 0.6141], ["N", 0.162, 0.2094, 0.6634], ["Ga", 0.1446, 0.6646, 0.8464], ["O", 0.6853, 0.6023, 0.6553], ["Ga", 0.3542, 0.8405, 0.9477], ["Ga", 0.5935, 0.6536, 0.6316], ["Ga", 0.1138, 0.7751, 0.9203], ["O", 0.0054, 0.4834, 0.8595], ["N", 0.3863, 0.1301, 0.8655], ["Ga", 0.8512, 0.7215, 0.7762], ["O", 0.7961, 0.7693, 0.9115], ["O", 0.3981, 0.9884, 0.8155], ["Ga", 0.3081, 0.2931, 0.7831], ["O", 0.6853, 0.9903, 0.7154], ["Ga", 0.011, 0.1724, 0.9454], ["Ga", 0.5506, 0.2714, 0.8881], ["Ga", 0.9954, 0.3255, 0.6279], ["N", 0.128, 0.1835, 0.9176], ["Ga", 0.0019, 0.8364, 0.6277], ["Ga", 0.9855, 0.4669, 0.8972], ["Ga", 0.4466, 0.9172, 0.7868], ["O", 0.7217, 0.7046, 0.802], ["N", 0.6623, 0.335, 0.6169], ["N", 0.6886, 0.3632, 0.9607], ["Ga", 0.8555, 0.5135, 0.9493], ["O", 0.1373, 0.3408, 0.9645], ["O", 0.5051, 0.5816, 0.8433], ["Ga", 0.4833, 0.3265, 0.6266], ["Ga", 0.1649, 0.6632, 0.625], ["Ga", 0.148, 0.1795, 0.7356], ["Ga", 0.5038, 0.7504, 0.839], ["Ga", 0.7758, 0.5091, 0.6362], ["Ga", 0.4863, 0.2939, 0.7337], ["O", 0.8228, 0.0108, 0.6644], ["Ga", 0.0347, 0.009, 0.8008], ["O", 0.983, 0.9927, 0.9618], ["O", 0.5184, 0.8008, 0.8037], ["N", 0.7305, 0.295, 0.8816], ["O", 0.9764, 0.319, 0.6658], ["O", 0.5038, 0.6975, 0.909], ["Ga", 0.6429, 0.9605, 0.6782], ["O", 0.7419, 0.7507, 0.7044], ["Ga", 0.827, 0.3208, 0.8455], ["N", 0.6989, 0.8397, 0.8558], ["O", 0.1875, 0.8296, 0.9601], ["O", 0.0133, 0.4924, 0.6121], ["N", 0.322, 0.1582, 0.6137], ["Ga", 0.0228, 0.4915, 0.6831], ["O", 0.1757, 0.6081, 0.6594], ["O", 0.5028, 0.5012, 0.9604], ["Ga", 0.2349, 0.1605, 0.852], ["O", 0.6188, 0.4667, 0.7178], ["O", 0.3159, 0.2169, 0.7145], ["Ga", 0.3296, 0.3105, 0.6808], ["N", 0.8586, 0.5268, 0.6717], ["O", 0.1432, 0.1235, 0.7733], ["O", 0.4573, 0.6404, 0.736], ["N", 0.3415, 0.6661, 0.9611], ["Ga", 0.1499, 0.3308, 0.8971], ["O", 0.792, 0.8446, 0.7578], ["O", 0.4122, 0.5072, 0.685], ["O", 0.1039, 0.492, 0.7615], ["O", 0.4818, 0.2975, 0.6653], ["Ga", 0.3493, 0.4214, 0.8342], ["O", 0.9506, 0.2867, 0.91], ["Ga", 0.7045, 0.6713, 0.8384], ["Ga", 0.2901, 0.9497, 0.8827], ["O", 0.6366, 0.1222, 0.6652], ["O", 0.8416, 0.1449, 0.962], ["Ga", 0.5027, 0.6588, 0.947], ["O", 0.4415, 0.1996, 0.9193], ["N", 0.3531, 0.2598, 0.8206], ["N", 0.9811, 0.0976, 0.717], ["O", 0.86, 0.0021, 0.8052], ["O", 0.7072, 0.9939, 0.9109], ["Ga", 0.5328, 0.3543, 0.9434], ["Ga", 0.4621, 0.1657, 0.8259], ["Ga", 0.7353, 0.405, 0.7002], ["N", 0.1817, 0.5116, 0.9088], ["N", 0.4992, 0.7871, 0.6642], ["N", 0.6702, 0.8219, 0.961], ["O", 0.462, 0.2892, 0.7693], ["Ga", 0.8277, 0.9935, 0.6262], ["O", 0.6603, 0.2517, 0.8225], ["O", 0.3356, 0.6956, 0.8573], ["Ga", 0.1692, 0.5073, 0.948], ["Ga", 0.4908, 0.8374, 0.6271], ["Ga", 0.482, 0.1358, 0.6786], ["O", 0.8573, 0.6643, 0.6119], ["O", 0.2921, 0.8233, 0.7661], ["O", 0.5792, 0.213, 0.7121]]}, "structure_after_r2scan": {"lattice_angstrom": [[9.567, 5.524, 0.0], [-9.567, 5.524, 0.0], [0.0, 0.0, 48.867]], "sites_fractional": [["Ga", 0.998, 0.4972, 0.573], ["Ga", 0.1646, 0.8329, 0.5743], ["Ga", 0.9983, 0.9999, 0.574], ["Ga", 0.1643, 0.3328, 0.573], ["Ga", 0.3325, 0.6672, 0.5722], ["Ga", 0.3306, 0.1652, 0.5742], ["Ga", 0.4962, 0.4998, 0.5766], ["Ga", 0.6645, 0.8301, 0.5744], ["Ga", 0.4977, 0.0003, 0.5737], ["Ga", 0.6649, 0.3354, 0.576], ["Ga", 0.8332, 0.6651, 0.5738], ["Ga", 0.8307, 0.166, 0.5741], ["N", 0.1635, 0.6658, 0.5608], ["N", 0.3304, 0.9985, 0.5607], ["N", 0.1651, 0.1662, 0.5606], ["N", 0.3312, 0.4999, 0.5609], ["N", 0.5001, 0.8342, 0.5605], ["N", 0.4986, 0.3336, 0.5617], ["N", 0.6656, 0.6643, 0.5615], ["N", 0.8307, 0.999, 0.561], ["N", 0.6649, 0.1691, 0.5614], ["N", 0.8316, 0.4977, 0.5613], ["N", 0.9987, 0.833, 0.5609], ["N", 0.997, 0.3317, 0.5604], ["Ga", 0.1662, 0.6669, 0.5209], ["Ga", 0.333, 1.0, 0.521], ["Ga", 0.1667, 0.1664, 0.5209], ["Ga", 0.3337, 0.4998, 0.5211], ["Ga", 0.5007, 0.834, 0.5208], ["Ga", 0.5002, 0.3338, 0.5218], ["Ga", 0.6662, 0.6661, 0.5215], ["Ga", 0.8329, 0.9998, 0.5212], ["Ga", 0.6665, 0.1676, 0.5214], ["Ga", 0.8325, 0.4992, 0.5212], ["Ga", 0.9999, 0.8334, 0.5211], ["Ga", 0.9995, 0.3329, 0.5207], ["N", 0.0, 0.5, 0.5079], ["N", 0.1667, 0.8333, 0.5079], ["N", 0.0, 0.0, 0.5079], ["N", 0.1667, 0.3333, 0.5079], ["N", 0.3333, 0.6667, 0.5079], ["N", 0.3333, 0.1667, 0.5079], ["N", 0.5, 0.5, 0.5079], ["N", 0.6667, 0.8333, 0.5079], ["N", 0.5, 0.0, 0.5079], ["N", 0.6667, 0.3333, 0.5079], ["N", 0.8333, 0.6667, 0.5079], ["N", 0.8333, 0.1667, 0.5079], ["Ga", 0.0, 0.5, 0.4679], ["Ga", 0.1667, 0.8333, 0.4679], ["Ga", 0.0, 0.0, 0.4679], ["Ga", 0.1667, 0.3333, 0.4679], ["Ga", 0.3333, 0.6667, 0.4679], ["Ga", 0.3333, 0.1667, 0.4679], ["Ga", 0.5, 0.5, 0.4679], ["Ga", 0.6667, 0.8333, 0.4679], ["Ga", 0.5, 0.0, 0.4679], ["Ga", 0.6667, 0.3333, 0.4679], ["Ga", 0.8333, 0.6667, 0.4679], ["Ga", 0.8333, 0.1667, 0.4679], ["N", 0.1667, 0.6667, 0.4548], ["N", 0.3333, 1.0, 0.4548], ["N", 0.1667, 0.1667, 0.4548], ["N", 0.3333, 0.5, 0.4548], ["N", 0.5, 0.8333, 0.4548], ["N", 0.5, 0.3333, 0.4548], ["N", 0.6667, 0.6667, 0.4548], ["N", 0.8333, 1.0, 0.4548], ["N", 0.6667, 0.1667, 0.4548], ["N", 0.8333, 0.5, 0.4548], ["N", 0.0, 0.8333, 0.4548], ["N", 1.0, 0.3333, 0.4548], ["Ga", 0.1667, 0.6667, 0.4147], ["Ga", 0.3333, 1.0, 0.4147], ["Ga", 0.1667, 0.1667, 0.4147], ["Ga", 0.3333, 0.5, 0.4147], ["Ga", 0.5, 0.8333, 0.4147], ["Ga", 0.5, 0.3333, 0.4147], ["Ga", 0.6667, 0.6667, 0.4147], ["Ga", 0.8333, 1.0, 0.4147], ["Ga", 0.6667, 0.1667, 0.4147], ["Ga", 0.8333, 0.5, 0.4147], ["Ga", 0.0, 0.8333, 0.4147], ["Ga", 1.0, 0.3333, 0.4147], ["N", 0.0, 0.5, 0.4016], ["N", 0.1667, 0.8333, 0.4016], ["N", 0.0, 0.0, 0.4016], ["N", 0.1667, 0.3333, 0.4016], ["N", 0.3333, 0.6667, 0.4016], ["N", 0.3333, 0.1667, 0.4016], ["N", 0.5, 0.5, 0.4016], ["N", 0.6667, 0.8333, 0.4016], ["N", 0.5, 0.0, 0.4016], ["N", 0.6667, 0.3333, 0.4016], ["N", 0.8333, 0.6667, 0.4016], ["N", 0.8333, 0.1667, 0.4016], ["Ga", 0.0, 0.5, 0.3616], ["Ga", 0.1667, 0.8333, 0.3616], ["Ga", 0.0, 0.0, 0.3616], ["Ga", 0.1667, 0.3333, 0.3616], ["Ga", 0.3333, 0.6667, 0.3616], ["Ga", 0.3333, 0.1667, 0.3616], ["Ga", 0.5, 0.5, 0.3616], ["Ga", 0.6667, 0.8333, 0.3616], ["Ga", 0.5, 0.0, 0.3616], ["Ga", 0.6667, 0.3333, 0.3616], ["Ga", 0.8333, 0.6667, 0.3616], ["Ga", 0.8333, 0.1667, 0.3616], ["N", 0.1667, 0.6667, 0.3485], ["N", 0.3333, 1.0, 0.3485], ["N", 0.1667, 0.1667, 0.3485], ["N", 0.3333, 0.5, 0.3485], ["N", 0.5, 0.8333, 0.3485], ["N", 0.5, 0.3333, 0.3485], ["N", 0.6667, 0.6667, 0.3485], ["N", 0.8333, 1.0, 0.3485], ["N", 0.6667, 0.1667, 0.3485], ["N", 0.8333, 0.5, 0.3485], ["N", 0.0, 0.8333, 0.3485], ["N", 1.0, 0.3333, 0.3485], ["H", 0.3333, 1.0, 0.3276], ["H", 0.1667, 0.1667, 0.3276], ["H", 0.3333, 0.5, 0.3276], ["H", 0.5, 0.8333, 0.3276], ["H", 0.6667, 0.6667, 0.3276], ["H", 0.6667, 0.1667, 0.3276], ["H", 0.8333, 0.5, 0.3276], ["H", 0.0, 0.8333, 0.3276], ["H", 1.0, 0.3333, 0.3276], ["Ga", 0.0038, 0.5017, 0.002], ["Ga", 0.1697, 0.8347, 0.999], ["Ga", 0.9996, 0.9986, 0.0003], ["Ga", 0.1673, 0.335, 0.0012], ["Ga", 0.3355, 0.6678, 0.0001], ["Ga", 0.3344, 0.169, 0.9993], ["Ga", 0.5012, 0.4967, 0.9991], ["Ga", 0.6673, 0.8308, 0.0005], ["Ga", 0.5034, 0.0024, 0.0005], ["Ga", 0.6715, 0.3381, 0.9978], ["Ga", 0.8368, 0.6676, 0.0021], ["Ga", 0.8363, 0.1673, 0.0004], ["N", 0.1706, 0.669, 0.0137], ["N", 0.3371, 0.0034, 0.0126], ["N", 0.1654, 0.1663, 0.0127], ["N", 0.3363, 0.5004, 0.0129], ["N", 0.5023, 0.8343, 0.0134], ["N", 0.5026, 0.3336, 0.0129], ["N", 0.6668, 0.6643, 0.0132], ["N", 0.8332, 0.9988, 0.0135], ["N", 0.67, 0.1694, 0.0122], ["N", 0.8373, 0.5017, 0.0139], ["N", 0.0047, 0.8361, 0.0133], ["N", 0.9992, 0.3327, 0.0141], ["Ga", 0.1675, 0.6675, 0.0532], ["Ga", 0.3338, 0.0006, 0.0527], ["Ga", 0.1666, 0.1664, 0.0529], ["Ga", 0.3342, 0.5003, 0.053], ["Ga", 0.5002, 0.8335, 0.0532], ["Ga", 0.5007, 0.3336, 0.0526], ["Ga", 0.6661, 0.666, 0.0532], ["Ga", 0.8333, 0.9998, 0.0533], ["Ga", 0.6671, 0.1676, 0.0526], ["Ga", 0.8333, 0.4996, 0.0534], ["Ga", 0.0013, 0.8341, 0.0532], ["Ga", 0.9995, 0.333, 0.0537], ["N", 0.0, 0.5, 0.0662], ["N", 0.1667, 0.8333, 0.0662], ["N", 0.0, 0.0, 0.0662], ["N", 0.1667, 0.3333, 0.0662], ["N", 0.3333, 0.6667, 0.0662], ["N", 0.3333, 0.1667, 0.0662], ["N", 0.5, 0.5, 0.0662], ["N", 0.6667, 0.8333, 0.0662], ["N", 0.5, 0.0, 0.0662], ["N", 0.6667, 0.3333, 0.0662], ["N", 0.8333, 0.6667, 0.0662], ["N", 0.8333, 0.1667, 0.0662], ["Ga", 0.0, 0.5, 0.1063], ["Ga", 0.1667, 0.8333, 0.1063], ["Ga", 0.0, 0.0, 0.1063], ["Ga", 0.1667, 0.3333, 0.1063], ["Ga", 0.3333, 0.6667, 0.1063], ["Ga", 0.3333, 0.1667, 0.1063], ["Ga", 0.5, 0.5, 0.1063], ["Ga", 0.6667, 0.8333, 0.1063], ["Ga", 0.5, 0.0, 0.1063], ["Ga", 0.6667, 0.3333, 0.1063], ["Ga", 0.8333, 0.6667, 0.1063], ["Ga", 0.8333, 0.1667, 0.1063], ["N", 0.1667, 0.6667, 0.1194], ["N", 0.3333, 1.0, 0.1194], ["N", 0.1667, 0.1667, 0.1194], ["N", 0.3333, 0.5, 0.1194], ["N", 0.5, 0.8333, 0.1194], ["N", 0.5, 0.3333, 0.1194], ["N", 0.6667, 0.6667, 0.1194], ["N", 0.8333, 1.0, 0.1194], ["N", 0.6667, 0.1667, 0.1194], ["N", 0.8333, 0.5, 0.1194], ["N", 0.0, 0.8333, 0.1194], ["N", 1.0, 0.3333, 0.1194], ["Ga", 0.1667, 0.6667, 0.1594], ["Ga", 0.3333, 1.0, 0.1594], ["Ga", 0.1667, 0.1667, 0.1594], ["Ga", 0.3333, 0.5, 0.1594], ["Ga", 0.5, 0.8333, 0.1594], ["Ga", 0.5, 0.3333, 0.1594], ["Ga", 0.6667, 0.6667, 0.1594], ["Ga", 0.8333, 1.0, 0.1594], ["Ga", 0.6667, 0.1667, 0.1594], ["Ga", 0.8333, 0.5, 0.1594], ["Ga", 0.0, 0.8333, 0.1594], ["Ga", 1.0, 0.3333, 0.1594], ["N", 0.0, 0.5, 0.1725], ["N", 0.1667, 0.8333, 0.1725], ["N", 0.0, 0.0, 0.1725], ["N", 0.1667, 0.3333, 0.1725], ["N", 0.3333, 0.6667, 0.1725], ["N", 0.3333, 0.1667, 0.1725], ["N", 0.5, 0.5, 0.1725], ["N", 0.6667, 0.8333, 0.1725], ["N", 0.5, 0.0, 0.1725], ["N", 0.6667, 0.3333, 0.1725], ["N", 0.8333, 0.6667, 0.1725], ["N", 0.8333, 0.1667, 0.1725], ["Ga", 0.0, 0.5, 0.2126], ["Ga", 0.1667, 0.8333, 0.2126], ["Ga", 0.0, 0.0, 0.2126], ["Ga", 0.1667, 0.3333, 0.2126], ["Ga", 0.3333, 0.6667, 0.2126], ["Ga", 0.3333, 0.1667, 0.2126], ["Ga", 0.5, 0.5, 0.2126], ["Ga", 0.6667, 0.8333, 0.2126], ["Ga", 0.5, 0.0, 0.2126], ["Ga", 0.6667, 0.3333, 0.2126], ["Ga", 0.8333, 0.6667, 0.2126], ["Ga", 0.8333, 0.1667, 0.2126], ["N", 0.1667, 0.6667, 0.2257], ["N", 0.3333, 1.0, 0.2257], ["N", 0.1667, 0.1667, 0.2257], ["N", 0.3333, 0.5, 0.2257], ["N", 0.5, 0.8333, 0.2257], ["N", 0.5, 0.3333, 0.2257], ["N", 0.6667, 0.6667, 0.2257], ["N", 0.8333, 1.0, 0.2257], ["N", 0.6667, 0.1667, 0.2257], ["N", 0.8333, 0.5, 0.2257], ["N", 0.0, 0.8333, 0.2257], ["N", 1.0, 0.3333, 0.2257], ["H", 0.3333, 1.0, 0.2466], ["H", 0.1667, 0.1667, 0.2466], ["H", 0.3333, 0.5, 0.2466], ["H", 0.5, 0.8333, 0.2466], ["H", 0.6667, 0.6667, 0.2466], ["H", 0.6667, 0.1667, 0.2466], ["H", 0.8333, 0.5, 0.2466], ["H", 0.0, 0.8333, 0.2466], ["H", 1.0, 0.3333, 0.2466], ["O", 0.6016, 0.4461, 0.9065], ["O", 0.9041, 0.4207, 0.7135], ["O", 0.7829, 0.6, 0.8588], ["O", 0.3345, 0.9816, 0.6651], ["O", 0.1974, 0.5419, 0.7062], ["N", 0.6564, 0.8316, 0.6138], ["Ga", 0.8385, 0.6973, 0.6791], ["Ga", 0.9205, 0.4638, 0.7507], ["Ga", 0.2483, 0.1196, 0.9293], ["O", 0.0486, 0.0424, 0.84], ["O", 0.1406, 0.7911, 0.8684], ["O", 0.2315, 0.3224, 0.8652], ["N", 0.1638, 0.8293, 0.6144], ["Ga", 0.8567, 0.0069, 0.8427], ["N", 0.311, 0.8253, 0.9093], ["Ga", 0.7729, 0.593, 0.8954], ["O", 0.3329, 0.6895, 0.6102], ["Ga", 0.8348, 0.8208, 0.948], ["O", 0.8576, 0.6829, 0.964], ["Ga", 0.6754, 0.9897, 0.9484], ["O", 0.1274, 0.6301, 0.8104], ["N", 0.9308, 0.591, 0.913], ["Ga", 0.8197, 0.9236, 0.7236], ["O", 0.9874, 0.8417, 0.6644], ["O", 0.3401, 0.2043, 0.9628], ["Ga", 0.9948, 0.156, 0.6806], ["N", 0.9429, 0.6351, 0.7609], ["O", 0.0102, 0.5123, 0.9637], ["Ga", 0.6738, 0.8187, 0.8939], ["O", 0.8395, 0.1493, 0.8569], ["Ga", 0.6918, 0.8809, 0.7848], ["O", 0.164, 0.9542, 0.9086], ["N", 0.4879, 0.4925, 0.6148], ["O", 0.9123, 0.3215, 0.8101], ["Ga", 0.2616, 0.5205, 0.7401], ["N", 0.6348, 0.0194, 0.7736], ["Ga", 0.6651, 0.1666, 0.6272], ["O", 0.2522, 0.3541, 0.7505], ["Ga", 0.0932, 0.4517, 0.7984], ["O", 0.5151, 0.985, 0.9616], ["Ga", 0.1609, 0.164, 0.6275], ["N", 0.7611, 0.2914, 0.7568], ["Ga", 0.686, 0.1205, 0.7388], ["Ga", 0.1147, 0.7426, 0.7798], ["Ga", 0.3288, 0.6744, 0.8956], ["O", 0.022, 0.8381, 0.796], ["Ga", 0.7348, 0.2113, 0.7908], ["O", 0.1378, 0.309, 0.6106], ["O", 0.2371, 0.4185, 0.8055], ["Ga", 0.7758, 0.1569, 0.8916], ["Ga", 0.3369, 0.6249, 0.6796], ["Ga", 0.3269, 0.9971, 0.6281], ["N", 0.4959, 0.0054, 0.6132], ["Ga", 0.5573, 0.5933, 0.7128], ["N", 0.9944, 0.9955, 0.6135], ["N", 0.8288, 0.1657, 0.6138], ["N", 0.1634, 0.2071, 0.6637], ["Ga", 0.1411, 0.6566, 0.8469], ["O", 0.6892, 0.6075, 0.6549], ["Ga", 0.3416, 0.8404, 0.9475], ["Ga", 0.5803, 0.6571, 0.6355], ["Ga", 0.1028, 0.7639, 0.9084], ["O", 0.9998, 0.4779, 0.859], ["N", 0.3902, 0.1328, 0.8648], ["Ga", 0.8493, 0.7178, 0.7764], ["O", 0.7924, 0.7669, 0.9112], ["O", 0.395, 0.9855, 0.8156], ["Ga", 0.305, 0.2871, 0.7833], ["O", 0.683, 0.9849, 0.7148], ["Ga", 0.0093, 0.1724, 0.9453], ["Ga", 0.5511, 0.2707, 0.8882], ["Ga", 0.9961, 0.3259, 0.628], ["N", 0.1284, 0.1824, 0.9178], ["Ga", 0.0024, 0.8366, 0.628], ["Ga", 0.9617, 0.4485, 0.8963], ["Ga", 0.443, 0.912, 0.7872], ["O", 0.7167, 0.6989, 0.8018], ["N", 0.6618, 0.3361, 0.6168], ["N", 0.6875, 0.3697, 0.9602], ["Ga", 0.856, 0.5207, 0.949], ["O", 0.1335, 0.3416, 0.9642], ["O", 0.4997, 0.577, 0.8432], ["Ga", 0.4829, 0.3296, 0.627], ["Ga", 0.1657, 0.6648, 0.6255], ["Ga", 0.1471, 0.1732, 0.7359], ["Ga", 0.4991, 0.7459, 0.8391], ["Ga", 0.7736, 0.5115, 0.6362], ["Ga", 0.4873, 0.2859, 0.7344], ["O", 0.8254, 0.0093, 0.6639], ["Ga", 0.0317, 0.0043, 0.801], ["O", 0.9803, 0.9929, 0.9616], ["O", 0.5147, 0.7968, 0.8038], ["N", 0.734, 0.2968, 0.8815], ["O", 0.9779, 0.3183, 0.6656], ["O", 0.4985, 0.6904, 0.9087], ["Ga", 0.6456, 0.9539, 0.6775], ["O", 0.7404, 0.7473, 0.7046], ["Ga", 0.8233, 0.3158, 0.8443], ["N", 0.6938, 0.8344, 0.8556], ["O", 0.1941, 0.8471, 0.9621], ["O", 0.0176, 0.4936, 0.6118], ["N", 0.3228, 0.1598, 0.6137], ["Ga", 0.0239, 0.4901, 0.6834], ["O", 0.1785, 0.6086, 0.6596], ["O", 0.499, 0.5011, 0.9601], ["Ga", 0.2319, 0.1585, 0.8523], ["O", 0.6174, 0.4604, 0.7184], ["O", 0.3165, 0.2121, 0.7151], ["Ga", 0.3302, 0.3048, 0.6816], ["N", 0.8579, 0.5251, 0.6715], ["O", 0.1409, 0.1167, 0.7734], ["O", 0.454, 0.6358, 0.7356], ["N", 0.3367, 0.6666, 0.9604], ["Ga", 0.1459, 0.3286, 0.8974], ["O", 0.7918, 0.8423, 0.758], ["O", 0.4161, 0.5029, 0.6847], ["O", 0.1018, 0.4889, 0.7614], ["O", 0.4813, 0.2919, 0.6653], ["Ga", 0.3424, 0.4177, 0.8343], ["O", 0.9443, 0.2752, 0.9091], ["Ga", 0.6982, 0.6673, 0.8382], ["Ga", 0.3033, 0.9587, 0.8831], ["O", 0.635, 0.1135, 0.6646], ["O", 0.8374, 0.1429, 0.9616], ["Ga", 0.4979, 0.6587, 0.947], ["O", 0.4394, 0.1915, 0.9191], ["N", 0.3487, 0.257, 0.8207], ["N", 0.9807, 0.0945, 0.7171], ["O", 0.8571, 0.9976, 0.8051], ["O", 0.697, 0.9875, 0.9103], ["Ga", 0.5263, 0.3493, 0.9434], ["Ga", 0.4596, 0.1644, 0.8253], ["Ga", 0.738, 0.4056, 0.7006], ["N", 0.1715, 0.5077, 0.9083], ["N", 0.5045, 0.7737, 0.6622], ["N", 0.6678, 0.8208, 0.9605], ["O", 0.457, 0.278, 0.7698], ["Ga", 0.8279, 0.9938, 0.6258], ["O", 0.6568, 0.2476, 0.822], ["O", 0.3305, 0.6915, 0.8574], ["Ga", 0.1644, 0.5081, 0.9474], ["Ga", 0.4926, 0.8413, 0.6261], ["Ga", 0.4831, 0.1309, 0.6787], ["O", 0.8635, 0.6641, 0.6115], ["O", 0.2888, 0.8196, 0.7662], ["O", 0.5797, 0.2072, 0.7119]]}, "definitions": "The barrier for holes is the channel's valence edge less the insulator's, and that for electrons is the insulator's conduction edge less the channel's. By our own rule, the glass's valence edge passes over one filled level for every 20 anions, which in oxides usually puts it 0.2 to 0.7 eV under the highest, and with nitrogen can put it further. Its conduction edge passes over up to as many empty levels that are spread over fewer than ten atoms.", "run_times": ["r²SCAN and HSE06 on the channel's crystal (4 atoms): 11 s on 16 vCPUs (Intel Xeon).", "melt, quench and vibrations of the glass with PET-MAD, 6 runs (129 atoms): 2,944 to 3,300 s each on 4 vCPUs (AMD EPYC).", "r²SCAN relaxation of the glass in the DFT code, 6 runs (129 atoms): 248 to 1,184 s each on 16 vCPUs (Intel Xeon).", "levels of the glass in the DFT code, once with HSE06 and twice with dielectric-dependent PBE0, 6 runs (129 atoms): 490 to 1,210 s each on 16 vCPUs (AMD EPYC, Intel Xeon).", "melt and quench of the insulator on the channel with PET-MAD, 10 runs (314 atoms): 1,257 to 2,028 s each on 16 vCPUs (AMD EPYC, Intel Xeon).", "r²SCAN relaxation of the stack in the DFT code, 10 runs (404 atoms): 375 to 792 s each on 16 vCPUs (AMD EPYC, Intel Xeon)."]}